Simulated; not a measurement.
{"formula": "Fe2(SeO3)3", "space_group": "P6_3/m", "property": "relaxed structure and ground state", "method": {"name": "rev-vdW-DF2", "program": "VASP 6.6.1", "in_general": "The crystal is relaxed with density functional theory in VASP, a plane-wave PAW code, using rev-vdW-DF2, a nonlocal van der Waals functional, with spin. DFT starts from a learned potential's guess (PET-MAD or PET-OMat) where that lies near the starting structure, and from the starting structure too where the guess goes far. A few collinear magnetic orders are tried wherever a moment survives, and the relaxation keeps the starting symmetry unless such an order lowers it. All this is at 0 K, for perfectly ordered crystals, without zero-point energy, spin–orbit coupling or a Hubbard U. VASP gives the energies, forces and stresses, and our own optimiser moves the atoms and the cell, with the stress corrected for the finite cutoff.", "caveats": ["This functional's exchange is a GGA's, which makes a magnetic insulator's gap far too narrow, or closes it. In our test rev-vdW-DF2 gave NiCl₂ 1.0 eV, where HSE06 gave 4.2."]}, "notes": ["This functional's exchange is a GGA's, which makes a magnetic insulator's gap far too narrow, or closes it. In our test rev-vdW-DF2 gave NiCl₂ 1.0 eV, where HSE06 gave 4.2."], "caution": "Some of these results are doubtful; see the notes after them.", "values": {"volume_Å3_per_atom": 14.15, "density_g_per_cm3": 4.13, "formation_energy_eV_per_atom": -0.986, "band_gap_eV": 1.06, "least_direct_gap_eV": 1.1, "magnetic_order": "antiferromagnetic", "net_spin_moment_μB_per_formula_unit": 0.0, "largest_atomic_spin_moment_μB": 3.62}, "structure": {"cell": {"a": 7.872, "c": 7.383}, "sites": [["Fe", "4f", "1/3", "2/3", 0.0456], ["Se", "6h", 0.3012, 0.033, 0.25], ["O", "6h", 0.1158, 0.524, 0.25], ["O", "12i", 0.1873, 0.7726, 0.5695]], "relaxed_in": "rev-vdW-DF2", "starting_structure": "a measured one from the Crystallography Open Database", "before_relaxation": {"space_group": "P6_3/m", "cell": {"a": 7.872, "c": 7.326}, "sites": [["Fe", "4f", "1/3", "2/3", 0.0461], ["Se", "6h", 0.3037, 0.0338, 0.25], ["O", "6h", 0.1197, 0.5204, 0.25], ["O", "12i", 0.1794, 0.7627, 0.5707]]}}, "measured": ["Measured at an unlisted temperature: a = 7.872 Å and c = 7.326 Å (Kovrugin et al., The Journal of Physical Chemistry C, 2016; COD 1542288). The relaxed volume is 0.8% larger. In the measured cell, the relaxed fractional coordinates put every atom within 0.08 Å of its measured place."], "notes_on_the_results": {"notes": ["Relaxed Fe₂(SeO₃)₃: space group P6_3/m, 28 atoms in the primitive cell, 14.15 Å³ per atom, 4.13 g/cm³", "Neighbours: Fe has 6 O (3 at 1.92 and 3 at 2.13 Å) [FeO₆ octahedron, uneven bonds, angles 75 to 102°]. Se has 3 O (2 at 1.72 and 1 at 1.75 Å) [SeO₃ trigonal pyramid]. O1 has 1 Se at 1.75 Å and 2 Fe at 2.13 Å. O2 has 1 Se at 1.72 Å and 1 Fe at 1.92 Å (Se–O–Fe 141°). The shortest Fe–Fe distance is 3.02 Å.", "Formation energy: −0.986 eV per atom, from ferromagnetic bcc Fe (space group Im-3m), trigonal Se (space group P3_121) and O₂ molecules.", "Magnetism: undecided, since the states that were compared may fill their orbitals differently. The results here are for the one that ends lowest, which is antiferromagnetic, with no net moment. Spins are opposed in all of the Fe–Fe pairs at 3.02 Å and in all at 4.36 Å. The spins form alternating (111) layers, 1.7 Å apart. The moments within atomic spheres, whose radii are about 0.4 of each atom's shortest bond and so grow with it, are Fe ±3.62, O2 ±0.10 μB.", "This is the lowest state found from 21 collinear starts. On one structure close to the final one, rougher runs with fewer k-points give the states these energies in meV per Fe, by the share of Fe–Fe pairs that are opposed: this order (all at 3.02 Å and none at 4.60 Å), −76; all at 3.02 Å and 1/3 at 4.60 Å, −71; all at 3.02 Å and all at 4.60 Å, −59; none at 3.02 Å and all at 4.60 Å, −45; parallel, 0. With each relaxed and with the full k-points, this state lies 78 meV per Fe below parallel spins.", "The starting symmetry leaves electrons in a partly filled degenerate level, which this order's lower symmetry splits. Parallel spins weren't found with it split alike, so the difference between the two isn't a coupling of spins alone, and isn't counted as one.", "Band gap (rev-vdW-DF2): 1.06 eV, indirect, from a point near k = (0.33, 0.33, 0.11) to Γ. The least direct gap is 1.10 eV, at a point near k = (0.33, 0.33, 0.22). Here k is in the reciprocal axes of the conventional cell."]}, "run_times": {"this_calculation": ["The learned potential PET-OMat, first guess at the structure, which DFT may not use (28 atoms): 10 s on 4 vCPUs (AMD EPYC).", "VASP, rev-vdW-DF2 single point, 27 runs: from 1.8 min (28 atoms, 36 k-points, spin-polarised, light settings) to 1.8 h (56 atoms, 32 k-points, spin-polarised, light settings) on 32 vCPUs, summing to 5.9 h.", "The learned potential PET-OMat, finite-difference Hessian to precondition DFT's relaxation, 9 runs: from 9 s to 18 s (both of those: 28 atoms) on 4 vCPUs, summing to 1.9 min.", "VASP, rev-vdW-DF2 relaxation, 9 runs (spin-polarised): from 7.7 min (28 atoms, 3×3×3 k-mesh, 3 steps) to 1.7 h (56 atoms, 36 k-points, 4 steps) on 32 vCPUs, summing to 5.2 h.", "VASP, rev-vdW-DF2 single point with band energies (28 atoms, 4×4×4 k-mesh, bands at 124 k-points, spin-polarised): 37 min on 32 vCPUs (AMD EPYC).", "Together these used 376 vCPU-hours."]}}